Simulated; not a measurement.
{"formula": "GaSb", "space_group": "F-43m", "property": "the optical frequencies, with the atoms that move in each", "method": {"name": "lattice dynamics at Γ, starting from the crystal as relaxed in HSE06+D3", "program": "our DFT code", "run_in": "HSE06+D3", "as_run": ["Our DFT code calculated the vibrations at Γ by perturbation theory in HSE06+D3, for the relaxed crystal."], "in_general": "The harmonic frequencies at the zone centre of the primitive cell are calculated in the ground state's own method and magnetic order, for a metal or an insulator. They leave out the longitudinal shift, anharmonicity and the rest of the zone, so they can't show that a crystal is stable. Against 15 or more crystals' measurements, r²SCAN's and HSE06's highest frequency was typically 2 or 3% off, more if soft. Our DFT code gives the force constants, or VASP the forces on displaced atoms, from which our own scripts take them. The scripts impose the crystal's symmetry and the acoustic sum rule, and find the modes."}, "notes": ["Our DFT code calculated the vibrations at Γ by perturbation theory in HSE06+D3, for the relaxed crystal."], "structure": {"cell": {"a": 6.049}, "sites": [["Ga", "4a", 0, 0, 0], ["Sb", "4c", 0.25, 0.25, 0.25]], "relaxed_in": "HSE06+D3", "starting_structure": "a calculated one from the Materials Project"}, "values": {"lowest_optical_vibration_at_Γ_in_cm⁻¹": 238, "highest_vibration_at_Γ_without_the_longitudinal_shift_in_cm⁻¹": 238}, "notes_on_the_results": {"notes": ["Optical vibrations at Γ in cm⁻¹: 238 (×3). Its kinetic energy is 64% Ga and 36% Sb. In a polar crystal these are the transverse frequencies.", "Each element's frequency in cm⁻¹, if one of its atoms moved in every primitive cell, all in step, with the other atoms held, as a root mean square over sites and directions: Ga 190 and Sb 144. The root mean square of all the frequencies at Γ, with the three acoustic ones as zero, is 168 cm⁻¹."]}, "run_times": {"this_calculation": ["Our DFT code, HSE06+D3 DFPT Γ-point phonons with their ground state (2 atoms, 9×9×9 k-mesh): 68 s on 32 vCPUs (AMD EPYC)."]}}